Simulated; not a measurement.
{"formula": "Cr2TeO6", "space_group": "P4_2/mnm", "property": "magnetocrystalline anisotropy and orbital moments", "method": {"name": "r²SCAN with spin–orbit coupling, in the projected form, by second variation, without the spins' canting", "program": "dft", "known_error": "On insulators with first-row d³ or high-spin d⁵ ions in our tests, it missed the measured anisotropy by up to 0.35 meV per magnetic atom. On eight of those in the DFT code, second variation missed by up to 0.13 meV, which was half of that crystal's measured value, and gave the wrong sign for one with a tiny anisotropy. r²SCAN has no unique form for spins that can tilt. On 60 random magnets with small cells, in the DFT code but with older PAW data and coarser k-meshes, the spin–orbit part in its multicollinear form, which we trust less, differed from the projected form's by a median of 21%, and had the other sign for 6."}, "notes": ["Spin–orbit coupling is added to the collinear state by second variation. In r²SCAN the spin moments within atomic spheres are Cr ±2.37 μB. This calculation leaves out the U, so its moments and gap differ from the ground state's. Without spin–orbit coupling, and on a rough k-mesh, the gap is about 2.0 eV.", "The anisotropy is for 0 K, and includes the dipolar energy. We haven't tested the orbital moments against measurements.", "The remaining notes are on the crystal's structure and ground state.", "In our tests on oxides, the gap in r²SCAN with a U missed measured ones by 0.5 eV on average, and was about as often too wide as too narrow.", "r²SCAN+U can choose the wrong magnetic order, or give one to a crystal that really has none."], "caution": "Some of these results are doubtful; see the notes after them.", "values": {"anisotropy_constant_MJ_per_m3": -0.15, "anisotropy_energy_meV_per_magnetic_atom": -0.043, "easy_plane_at_right_angles_to": "c", "direction_is_clear_of_the_known_error": false, "orbital_moments_μB": {"spins along c": {"Cr": -0.025}, "spins along a": {"Cr": -0.026}}}, "structure": {"cell": {"a": 4.561, "c": 9.028}, "sites": [["Cr", "4e", 0, 0, 0.335], ["Te", "2a", 0, 0, 0], ["O", "4f", 0.3001, 0.3001, 0], ["O", "8j", 0.3075, 0.3075, 0.3366]], "relaxed_in": "r²SCAN+U (U = 1 eV on Cr)", "starting_structure": "a measured one from the Crystallography Open Database"}, "ground_state": {"method": "r²SCAN+U", "program": "dft", "energy_above_hull_meV_per_atom": 0, "magnetic_order": "antiferromagnetic"}, "notes_on_the_results": {"notes": ["In the calculated order, spins are opposed in all of the Cr–Cr pairs at 2.98 Å and in all at 3.57 Å. The real crystal's pattern can be another.", "The spins come out lying in the plane at right angles to c. Along c they cost 0.043 meV per magnetic atom more, so K = −0.147 MJ/m³, to within about 0.006 from the k-points and their smearing. K is less than semilocal functionals usually miss by in an insulator, so which direction is easier isn't settled.", "In meV per magnetic atom, the energy along a less that along c is made of −0.0293 from spin–orbit coupling in second variation and −0.0137 from the dipolar fields between the atoms (without a sample's shape). Half the change in each element's spin–orbit energy is Cr −0.0318, Te +0.0043, O −0.0018. That splits what two elements cause together equally between them, and would add up to the first part if second order were exact.", "Orbital moments are means over a site's atoms, projected on orthogonalised (Löwdin) atomic orbitals, in second variation, and positive where parallel to the atom's spin.", "The dipolar part is summed over the spin density of the run without spin–orbit coupling. It leaves out each atom's field on itself, taking an atom to be all the points that lie nearest to it. With touching spheres as the atoms, it would be −0.0185 meV per magnetic atom, in place of −0.0137.", "In its projected form, r²SCAN sees the spin density only along the direction that is being tested, so a tilt of the spins away from that direction has no exchange field. Symmetry lets the spins cant when they lie along some of these directions. The projected form leaves out the energy of that canting, which can exceed the whole anisotropy, and reverse its sign. Second variation in the multicollinear form, which includes canting but can also give an ion a false anisotropy, above all one of spin ½, would make the whole energy along a less that along c −0.049 meV per magnetic atom, in place of −0.043.", "The finest k-mesh has 600 points, with a smearing of 0.05 eV. The directions are compared by their free energies at that smearing. The PAW data and the cutoff, of 594 eV, are the defaults of the DFT code."]}, "run_times": {"this_property": ["r²SCAN single point (18 atoms, 75 k-points, spin-polarised): 26 s on 4 vCPUs (Intel Xeon).", "NumPy and SciPy, dipolar sum over the spin density: 13 s on 4 vCPUs (Intel Xeon).", "r²SCAN single point with force-theorem magnetic anisotropy, continued from the converged state, 2 runs (18 atoms, 75 k-points, 600-point k-mesh for the non-self-consistent bands, spin-polarised): 2.9 to 3.7 min each on 4 vCPUs (Intel Xeon).", "Together these used 29 vCPU-minutes."]}}